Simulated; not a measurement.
{"formula": "Ta3Fe", "space_group": "P4/mmm", "property": "magnetic ground state among collinear orders", "method": {"name": "r²SCAN", "program": "dft", "known_error": "On metals of V to Ni other than oxides and halides in our tests, it told rightly whether a magnet has a net moment or is an antiferromagnet in 82 of 96, made strong magnets' net moments 14% too large on average, and gave moments to 13 of 22 that have no magnetic order. Its competing phases and elements may have used any of our builds. Put on one zero, their energies agreed within 0.13 meV per atom in nine of ten, but about one magnetic run in fifty ended in another state."}, "notes": ["The moments are spins alone, and a site's is that within a sphere whose radius is about 0.4 of its atom's shortest bond.", "A label such as Ta2 counts that element's sites, in the structure's order.", "The values with spin–orbit coupling rest on a further run, with no atom moved and the spins started along c. All the others leave it out.", "r²SCAN puts the magnetic metals Cr, Fe and Co too low in energy beside many of their compounds, so one that has been made can seem unstable, most of all where that element is among its competing phases.", "Plain r²SCAN's moments in the antiferromagnetic metals that we tested were about right where the measured ones are large, but 1 to 2 μB too high where those are about 2 μB or less. Plain r²SCAN also gives moments, small or large, to many metals that have no magnetic order."], "caution": "Some of these results are doubtful; see the notes after them.", "structure": {"cell": {"a": 3.167, "c": 6.493}, "sites": [["Ta", "1a", 0, 0, 0], ["Ta", "2h", 0.5, 0.5, 0.268], ["Fe", "1b", 0, 0, 0.5]], "relaxed_in": "r²SCAN", "starting_structure": "a calculated one from the Alexandria database"}, "values": {"magnetic_order": "antiferromagnetic", "kind_of_order_is_decided_in_this_method": true, "net_moment_μB_per_formula_unit": 0.0, "site_moments_μB": {"Ta2": [0.25, -0.25], "Fe": [1.72, -1.72]}, "with_spin_orbit": {"sizes_of_spin_moments_μB": {"Ta": {"from": 0.0, "to": 0.25}, "Fe": 1.71}}, "without_it_on_the_same_k_points": {"sizes_of_spin_moments_μB": {"Ta": {"from": 0.0, "to": 0.25}, "Fe": 1.7}}, "list_of_orders": [{"order": "the ground state's order (spins opposed in none of the Fe–Fe pairs at 3.16 Å, none at 4.47 Å and all at 6.51 Å)", "energy_meV_per_magnetic_atom": -8.1}, {"order": "parallel spins", "energy_meV_per_magnetic_atom": 0}, {"order": "spins opposed in none of the Fe–Fe pairs at 3.16 Å, none at 4.47 Å and half at 6.51 Å", "energy_meV_per_magnetic_atom": 3.8}, {"order": "spins opposed in half of the Fe–Fe pairs at 3.16 Å, all at 4.47 Å and none at 6.51 Å", "energy_meV_per_magnetic_atom": 70}, {"order": "spins opposed in all of the Fe–Fe pairs at 3.16 Å, none at 4.47 Å and none at 6.51 Å", "energy_meV_per_magnetic_atom": 113}]}, "ground_state": {"method": "r²SCAN", "program": "dft", "energy_above_hull_meV_per_atom": 44}, "notes_on_the_results": {"notes": ["By their coarse meshes of k-points, the list's energies can be several meV off.", "Learned potentials relaxed some other structures of this formula and put them higher, and DFT didn't calculate them, so one may still be lower.", "Spins are parallel out to 6.33 Å, and opposed in all of the Fe–Fe pairs at 6.49 Å and in none at 7.08 Å. The spins form alternating (001) layers, 6.5 Å apart.", "This is the lowest state found from 13 collinear starts. The list's distances and energies, per Fe, are from rougher runs with fewer k-points, on the structure relaxed from parallel spins. With the two compared states relaxed and with the full k-points, this state lies 8.3 meV per Fe below parallel spins. The list leaves out further states, from +77 up."]}}